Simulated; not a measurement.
{"formula": "Fe38O39", "space_group": "P-1", "property": "magnetic ground state among collinear orders", "method": {"name": "r²SCAN+U (U = 2.5 eV on Fe)", "program": "dft", "known_error": "On oxides and halides with a U in our tests, it told rightly whether a magnet has a net moment or is an antiferromagnet in 158 of 184, missed measured ordered moments by 0.3 μB on average, and gave an order to 10 of 11 that really have none. Its competing phases and elements may have used any of our builds. Put on one zero, their energies agreed within 0.13 meV per atom in nine of ten, but about one magnetic run in fifty ended in another state."}, "notes": ["The moments are spins alone, and a site's is that within a sphere whose radius is about 0.4 of its atom's shortest bond.", "A label such as Fe1 counts that element's sites, in the structure's order.", "In our tests on oxides, the gap in r²SCAN with a U missed measured ones by 0.5 eV on average, and was about as often too wide as too narrow."], "caution": "Some of these results are doubtful; see the notes after them.", "values": {"magnetic_order": "antiferromagnetic", "kind_of_order_is_decided_in_this_method": true, "net_moment_μB_per_formula_unit": 0.0, "site_moments_μB": {"Fe1": [3.38, -3.38], "Fe2": [3.4, -3.4], "Fe3": [3.42, -3.42], "Fe4": [3.39, -3.39], "Fe5": [3.42, -3.42], "Fe6": [3.91, -3.91], "Fe7": [3.42, -3.42], "Fe8": [3.4, -3.4], "Fe9": [3.45, -3.45], "Fe10": [3.41, -3.41], "Fe11": [3.43, -3.43], "Fe12": [3.41, -3.41], "Fe13": [3.43, -3.43], "Fe14": [3.42, -3.42], "Fe15": [3.42, -3.42], "Fe16": [3.41, -3.41], "Fe17": [3.4, -3.4], "Fe18": [3.41, -3.41], "Fe19": [3.4, -3.4], "O2": [0.14, -0.14], "O3": [0.07, -0.07], "O6": [0.11, -0.11], "O7": [0.03, -0.03], "O8": [0.03, -0.03], "O11": [0.05, -0.05], "O13": [0.05, -0.05], "O14": [0.04, -0.04], "O15": [0.05, -0.05], "O16": [0.05, -0.05], "O19": [0.03, -0.03]}, "list_of_orders": [{"order": "the ground state's order (spins opposed in all of the Fe14–Fe5 pairs at 2.92 Å, all of the Fe4–Fe9 pairs at 2.92 Å, none of the Fe14–Fe6 pairs at 2.94 Å, all of the Fe6–Fe8 pairs at 2.96 Å, none of the Fe11–Fe2 pairs at 2.99 Å, all at 3.03 Å, all of the Fe8–Fe9 pairs at 4.12 Å, all of the Fe1–Fe1 pairs at 4.12 Å and all of the Fe5–Fe6 pairs at 4.18 Å)", "energy_meV_per_magnetic_atom": -34}, {"order": "spins opposed in all of the Fe14–Fe5 pairs at 2.92 Å, none of the Fe4–Fe9 pairs at 2.92 Å, none of the Fe14–Fe6 pairs at 2.94 Å, none of the Fe6–Fe8 pairs at 2.96 Å, all of the Fe11–Fe2 pairs at 2.99 Å, all at 3.03 Å, all of the Fe8–Fe9 pairs at 4.12 Å, all of the Fe1–Fe1 pairs at 4.12 Å and all of the Fe5–Fe6 pairs at 4.18 Å", "energy_meV_per_magnetic_atom": -24}, {"order": "spins opposed in all of the Fe14–Fe5 pairs at 2.92 Å, none of the Fe4–Fe9 pairs at 2.92 Å, none of the Fe14–Fe6 pairs at 2.94 Å, none of the Fe6–Fe8 pairs at 2.96 Å, all of the Fe11–Fe2 pairs at 2.99 Å, none at 3.03 Å, all of the Fe8–Fe9 pairs at 4.12 Å, none of the Fe1–Fe1 pairs at 4.12 Å and all of the Fe5–Fe6 pairs at 4.18 Å", "energy_meV_per_magnetic_atom": -18.8}, {"order": "parallel spins", "energy_meV_per_magnetic_atom": 0}]}, "structure": {"cell": {"a": 10.136, "b": 10.106, "c": 10.166, "alpha": 100.71, "beta": 113.71, "gamma": 114.04}, "sites": [["Fe", "2i", 0.0034, 0.1624, 0.1598], ["Fe", "2i", 0.0782, 0.0637, 0.6777], ["Fe", "2i", 0.0785, 0.3976, 0.0135], ["Fe", "2i", 0.0779, 0.7268, 0.3536], ["Fe", "2i", 0.1559, 0.3049, 0.5239], ["Fe", "2i", 0.151, 0.6267, 0.8476], ["Fe", "2i", 0.1542, 0.9583, 0.1931], ["Fe", "2i", 0.2237, 0.5324, 0.3787], ["Fe", "2i", 0.2217, 0.845, 0.698], ["Fe", "2i", 0.2347, 0.1935, 0.0364], ["Fe", "2i", 0.303, 0.0883, 0.5514], ["Fe", "2i", 0.3065, 0.7537, 0.2188], ["Fe", "2i", 0.31, 0.4215, 0.8893], ["Fe", "2i", 0.3751, 0.6483, 0.7303], ["Fe", "2i", 0.3901, 0.3216, 0.396], ["Fe", "2i", 0.3881, 0.9859, 0.0672], ["Fe", "2i", 0.4567, 0.211, 0.9074], ["Fe", "2i", 0.4618, 0.5545, 0.244], ["Fe", "2i", 0.4697, 0.8893, 0.5784], ["O", "1a", 0, 0, 0], ["O", "2i", 0.004, 0.6781, 0.6928], ["O", "2i", 0.0582, 0.5559, 0.17], ["O", "2i", 0.0761, 0.215, 0.8463], ["O", "2i", 0.0627, 0.8905, 0.5165], ["O", "2i", 0.1495, 0.4592, 0.7049], ["O", "2i", 0.1601, 0.7836, 0.0277], ["O", "2i", 0.1726, 0.1387, 0.3674], ["O", "2i", 0.2366, 0.3761, 0.204], ["O", "2i", 0.2372, 0.0225, 0.8659], ["O", "2i", 0.2483, 0.6997, 0.5521], ["O", "2i", 0.2913, 0.9114, 0.3821], ["O", "2i", 0.3107, 0.5943, 0.0399], ["O", "2i", 0.3158, 0.2694, 0.7247], ["O", "2i", 0.3752, 0.819, 0.9014], ["O", "2i", 0.3703, 0.1404, 0.2146], ["O", "2i", 0.3857, 0.4891, 0.5629], ["O", "2i", 0.4554, 0.7245, 0.4091], ["O", "2i", 0.4537, 0.0455, 0.729], ["O", "2i", 0.4688, 0.3815, 0.0863]], "relaxed_in": "r²SCAN+U (U = 2.5 eV on Fe)", "starting_structure": "a calculated one from the Materials Project"}, "ground_state": {"method": "r²SCAN+U", "program": "dft", "energy_above_hull_meV_per_atom": 26}, "notes_on_the_results": {"notes": ["By their coarse meshes of k-points, the list's energies can be several meV off.", "The lowest calculated mixture of competing phases rests on the fitted energy of Fe, with which that metal's compounds are usually off by 0.1 eV for each of its atoms, and seldom by over 0.3. Alloys and other metal-rich compounds of Fe are left out in r²SCAN+U, and one of them might lower the mixture.", "Spins are parallel out to 2.92 Å, and opposed in all of the Fe14–Fe5 pairs at 2.94 Å and in all of the Fe4–Fe9 pairs at 2.95 Å. The pairs that O bridges at over 140° are Fe–O–Fe at 4.10 to 4.48 Å (162 to 180°), all opposed.", "This is the lowest state found from 59 collinear starts. The list's distances and energies, per Fe, are from rougher runs with fewer k-points, on the structure relaxed from parallel spins. With the two compared states relaxed and with the full k-points, this state lies 35 meV per Fe below parallel spins. The list leaves out further states, from −18.8 up.", "The electrons with a U may settle in several states, and the search for others didn't end, so a lower one may have been missed."]}}